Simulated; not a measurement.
{"formula": "MgHgS2", "space_group": "P3m1", "property": "point defect", "of": {"defect": "S vacancy", "site": ["S", "1a", 0, 0, 0.6309]}, "method": {"name": "DD-RSH-CAM supercell at one k-point, with the atoms held where r²SCAN left them after a search in PBEsol, and corrected for its size", "program": "VASP 6.6.1, with our DFT code for the band gap and the permittivities, and pydefect 0.10.1 for the correction", "known_error": "Seven anion vacancies' levels were 0.2 eV from measured ones on average."}, "notes": ["Only the nearest neighbours are listed, so longer bonds may be left out."], "caution": "The crystal's structure or ground state is in some doubt; see the notes after the results.", "structure": {"cell": {"a": 4.108, "c": 6.66}, "sites": [["Mg", "1a", 0, 0, 0], ["Hg", "1b", "1/3", "2/3", 0.4892], ["S", "1a", 0, 0, 0.6309], ["S", "1b", "1/3", "2/3", 0.105]], "relaxed_in": "r²SCAN", "starting_structure": "a calculated one from the Open Quantum Materials Database"}, "values": {"host_band_gap_eV": 2.3, "stable_charges": [2, 0], "transition_levels": [{"charges": "+2/0", "above_valence_band_eV": 1.42, "below_conduction_band_eV": 0.88}]}, "ground_state": {"method": "r²SCAN", "program": "our DFT code", "energy_above_hull_meV_per_atom": 40, "magnetic_order": "none"}, "notes_on_the_results": {"notes": ["Charges from +2 to −2 were calculated, in a supercell of 48 atoms whose images lie 10.6 Å apart. There, at one mean-value k-point, away from Γ, VASP relaxed 14 defect structures with PBEsol, and then, with r²SCAN, the best at each charge that the defect held. A relaxation stops, often at its first step in the second functional, once it is predicted to gain under 4 meV more in the first or 8 meV in the second, and that gain is counted. One that runs out of steps may have up to 50 meV left. The size correction (after Kumagai and Oba) uses a static permittivity of 10.0 to 12.1 by axis. Of two sites it is on the one that is lowest at a charge of +2, by 1.31 eV in PBEsol. Its other charges were started only there, and on another site its levels may differ.", "VASP then ran DD-RSH-CAM on five of the defect's structures and on the perfect cell, with the atoms held. Those are the states that were stable in r²SCAN or might become so, and the hybrid hasn't tested any other charge. The valence-band top is the perfect cell's highest level, moved by r²SCAN's step from its k-point to the true top, and the gap of 2.3 eV is DD-RSH-CAM's by our DFT code. These values leave out spin–orbit coupling, which narrows the ground state's gap by 0.03 eV. DD-RSH-CAM's share of exact exchange falls from 100% at short range to 18% at long range, which is the inverse of the crystal's electronic permittivity, and is half way between at 0.4 Å.", "As the Fermi level rises through the gap, the defect's charge goes from +2 to 0. (+2/0) lies 1.42 eV above the valence-band top and 0.88 eV below the conduction-band bottom. It takes more than one electron at once (negative U), and there the charge +1 lies 0.68 eV higher. No negative state was found to be stable in the gap (though the crossing (0/−1) lies only 0.37 eV inside the conduction band).", "Counting from the valence-band top, the study from r²SCAN's energies, in HSE06's gap of 1.7 eV, has (+2/0) at 0.84 eV. That puts (+2/0) 0.88 eV below HSE06's conduction-band bottom.", "At a charge of +2, one Mg atom nearby moves 1.3 Å away from the site, and then has 4 S at 2.43 to 2.71 Å. At a charge of 0, one Mg atom nearby moves 1.3 Å away from the site, and then has 4 S at 2.44 to 2.60 Å.", "The remaining notes are on the crystal's structure and ground state.", "Another structure of this formula, one from Alexandria in space group Pna2_1, lies 5 meV per atom below the crystal.", "Without spin–orbit coupling, a narrow gap in r²SCAN of a compound of Sb, Te, Hg or Tl can be too wide as well as too narrow."]}, "run_times": {"this_property": ["Our DFT code, r²SCAN DFPT permittivity and Born charges with their ground state (4 atoms, 288 k-points, 1,125-point k-mesh for the density and further k-points of its own for the field's response): 47 s on 4 vCPUs (AMD EPYC).", "Our DFT code, RPA@r²SCAN dielectric matrix at one q-point with its ground state (4 atoms, 9 k-points, 874 empty bands, 150 eV screening cutoff): 25 s on 4 vCPUs (Intel Xeon).", "Our DFT code, DD-RSH-CAM single point (4 atoms, 196 k-points): 34 s on 16 vCPUs (Intel Xeon).", "Our DFT code, r²SCAN single point (4 atoms, 144 k-points): 5 s on 4 vCPUs (Intel Xeon).", "Our DFT code, HSE06 single point (4 atoms, 196 k-points): 22 s on 16 vCPUs (Intel Xeon).", "Our DFT code, r²SCAN single point with band energies (4 atoms, 240 k-points, bands at 4 k-points): 5 s on 4 vCPUs (Intel Xeon).", "Our DFT code, r²SCAN DFPT Γ-point phonons, permittivity and Born charges with their ground state (4 atoms, 288 k-points, 1,125-point k-mesh for the density and further k-points of its own for the field's response): 25 s on 16 vCPUs (AMD EPYC).", "pydefect, finite-size charge corrections, 20 runs: 2 to 4 s each on 4 vCPUs, summing to 49 s.", "Its runs, timed or not, include those on the perfect crystal, and the semilocal search for the defect's structures."]}}